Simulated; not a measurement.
{"reaction": "LaCl3 + H2O → LaCl2(OH) + HCl", "what": "Exchange of Cl in lanthanum trichloride with H2O, in the gas", "ligands": {"OH": "hydroxo"}, "about": "Each species is calculated as one uncharged molecule in vacuum, in its lowest form found, whatever its form in a real solid, liquid or vapour. Molecules are chosen to fill series, and some have never been made.", "series": ["Exchange of Cl in MCl3 with H2O, in the gas", "Exchange of X in LaX3 with H2O, in the gas"], "method": {"program": "The DFT code, in Gaussian basis sets, with all electrons and scalar relativity (X2C).", "structures": "Shapes, conformers and spins were searched with the learned potential OrbMol-v2. The lowest few of each spin were then relaxed in PBE0-D3(BJ), which also gave the harmonic vibrations. That used x2c-TZVPPall on C and H, and the energies' basis on other atoms.", "energies": "Single points on those structures, each with a search for lower electronic states, in x2c-TZVPPall (quadruple zeta from K on) with added diffuse functions, and with no counterpoise correction. Open shells are unrestricted, and so is a singlet where that lowers it. Each species has the spin that is lowest in ωB97M-V, which is the main method. ωB97M(2) is a double hybrid.", "CCSD(T)": "On restricted Hartree–Fock orbitals, in x2c-TZVPPall, plus MP2's change on going to x2c-QZVPPall with added diffuse functions. Hf to Hg instead have cc-pwCVTZ-PP and cc-pwCVQZ-PP, with core potentials. The valence is correlated, with any shells just under it, and the rest is frozen. It isn't extrapolated to a complete basis.", "thermal_terms": "An ideal gas at 1 bar, of rigid rotors with PBE0-D3(BJ)'s unscaled harmonic vibrations. The entropy of modes under about 100 cm⁻¹ is damped by Grimme's formula. Only one conformer counts, so entropies and free energies of floppy molecules are rough. All the methods share these terms, and the spin–orbit shift.", "charges_and_bond_orders": "Intrinsic charges and spin populations come from the DFT code's own form of intrinsic atomic orbitals, and bond orders are Wiberg–Mayer indices in similar orbitals.", "spin_orbit_coupling": "Its shift is that of self-consistent two-component PBE0, in a triple-zeta basis with spin–orbit core potentials on heavy atoms. A light degenerate radical has its first-order lowering instead, and a free F, Cl or Br atom has its hydride's shift plus that lowering (an atom's from the DFT code's built-in PBE atom)."}, "check_against_measurements": "This reaction counts as unchecked, as the check had too few cases like it. On 30 measured exchange enthalpies (nearly all the mean, per ligand, of replacing all of a centre's halides, methyls or hydrides with HF or water), ωB97M-V is off by a mean of 5 kJ/mol (11%), and passes the marks that were set beforehand.", "check_of_the_search": "Of 139 random reactions that were searched again, with 2.5 times the effort and other random starts, 0 of 263 species and 2 of 32 saddles came out over 4 kJ/mol lower. The largest fall in a barrier was 41 kJ/mol (13%). The reaction enthalpies moved by a mean of 0.1 kJ/mol (0.04%). That leaves out 1 whose repeat hadn't ended.", "products_less_reactants": {"enthalpy_at_298_K_kJ_per_mol": {"ωB97M-V": 38.7, "PBE0-D3(BJ)": 44.8, "r²SCAN-D4": 42.3, "ωB97M(2)": 39.2, "CCSD(T)": 41.0}, "agreement": "The 5 values agree on its sign. They span 6 kJ/mol, or 16% of ωB97M-V's.", "its_parts_kJ_per_mol": {"ωB97M-V electronic energy": 48.1, "spin–orbit shift": 0.0, "PBE0-D3(BJ) zero-point energy": -9.5, "heating to 298 K": 0.1}, "PBE0-D3(BJ)_entropy_at_298_K_J_per_mol_K": 7, "ωB97M-V_Gibbs_energy_at_1_bar_kJ_per_mol": {"298 K": 36, "500 K": 34, "700 K": 31}, "D3(BJ)_dispersion's_part_of_PBE0's_value_kJ_per_mol": 1.1}, "barrier": {"path": "One step, in the reactant's spin, in which one molecule of the co-reactant binds to the centre, and passes a hydrogen to the leaving ligand's donor atom. No other mechanism was searched, and one may be faster. Any complex of the two reactants isn't calculated here. Where a Lewis acid meets a base such as NH3 or H2O, the barrier from their complex can be higher by 100 kJ/mol or more.", "no_result": "In 48 tries the learned potential OrbMol-v2 found no saddle point that joins these reactants and products. That doesn't show that there is none."}, "species": [{"species": "LaCl3", "name": "lanthanum trichloride", "formula": "Cl3La", "spin": "singlet", "starts_relaxed": {"by the learned potential": 16, "by DFT, until clearly higher": 3}, "in_PBE0-D3(BJ)": {"bonds_to_the_centre": [{"ligand": "Cl", "count": 3, "distances_Å": {"La–Cl": 2.573}, "bond_order": 1.01, "relaxed_force_constant_N_per_m": 160, "ligand's_intrinsic_charge_e": -0.4}], "angles_degrees": {"Cl–La–Cl": [119]}, "centre's_charge_e": {"intrinsic": 1.2, "Bader": 2.11}, "dipole_moment_D": 1.69, "highest_filled_level_eV": -8.9, "orbital_gap_eV": 6.33, "zero_point_energy_kJ_per_mol": 6.7, "entropy_at_298_K_J_per_mol_K": 358, "strongest_harmonic_infrared_bands_[cm⁻¹,km/mol]": [[311, 1], [326, 297]], "atoms_Å": "La 0.000 0.000 0.000; Cl 1.425 -1.490 -1.539; Cl 0.240 2.557 -0.159; Cl -1.061 -1.029 2.106"}}, {"species": "H2O", "name": "water", "formula": "H2O", "smiles": "O", "spin": "singlet"}, {"species": "LaCl2(OH)", "name": "dichloro(hydroxo)lanthanum", "formula": "HCl2LaO", "spin": "singlet", "starts_relaxed": {"by the learned potential": 24, "by DFT, until clearly higher": 3}, "in_PBE0-D3(BJ)": {"bonds_to_the_centre": [{"ligand": "Cl", "count": 2, "distances_Å": {"La–Cl": 2.609}, "bond_order": 0.93, "relaxed_force_constant_N_per_m": 145, "ligand's_intrinsic_charge_e": -0.46}, {"ligand": "OH", "count": 1, "distances_Å": {"La–O": 2.085}, "bond_order": 1.15, "relaxed_force_constant_N_per_m": 286, "ligand's_intrinsic_charge_e": -0.35}], "angles_degrees": {"Cl–La–Cl": [120], "Cl–La–O": [116]}, "centre's_charge_e": {"intrinsic": 1.26, "Bader": 2.15}, "dipole_moment_D": 4.21, "highest_filled_level_eV": -8.39, "orbital_gap_eV": 6.33, "zero_point_energy_kJ_per_mol": 35.9, "entropy_at_298_K_J_per_mol_K": 367, "strongest_harmonic_infrared_bands_[cm⁻¹,km/mol]": [[252, 139], [312, 165], [397, 161], [588, 219], [3949, 168]], "atoms_Å": "La 0.000 0.000 0.000; Cl 0.952 -2.417 0.246; Cl 1.610 2.032 -0.291; O -1.800 0.385 0.979; H -2.572 0.562 1.514"}}, {"species": "HCl", "name": "hydrogen chloride", "formula": "HCl", "smiles": "Cl", "spin": "singlet"}], "run_times": ["search over shapes, conformers and spins, with the learned potential OrbMol-v2, 4 runs (2 to 5 atoms): 9 to 27 s each on 4 vCPUs (AMD EPYC).", "PBE0-D3(BJ) relaxations and vibrations, in the DFT code, 4 runs (2 to 5 atoms): 4 to 366 s each on 4 vCPUs (AMD EPYC).", "single points in four functionals, with PBE0's charges and bond orders, in the DFT code, 4 runs (2 to 5 atoms): 8 to 106 s each on 4 vCPUs (AMD EPYC, Intel Xeon).", "PBE0 single points without and with spin–orbit coupling, in the DFT code, 4 runs (2 to 5 atoms): 3 to 11 s each on 4 vCPUs (AMD EPYC).", "CCSD(T) in a triple-zeta basis, and MP2 in a quadruple-zeta one, in the DFT code, 2 runs (4 to 5 atoms): 38 to 46 s each on 8 vCPUs (AMD EPYC).", "CCSD(T) in a triple-zeta basis, and MP2 in a quadruple-zeta one, in the DFT code, 2 runs (2 to 3 atoms): 3 s each on 4 vCPUs (AMD EPYC).", "search for the saddle point, with the learned potential OrbMol-v2 (7 atoms): 340 s on 4 vCPUs (AMD EPYC)."]}